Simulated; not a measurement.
{"formula": "Cu2ZnSiSe3S", "space_group": "Cm", "property": "surface energy and band edges", "of": {"face": "(1 1 0)", "terminations": ["half a plane of Se, with Zn at 0.72 Å beneath it as cut", "half a plane of Se, with Cu at 0.65 Å beneath it as cut"]}, "method": {"name": "r²SCAN on a slab, with HSE06 for the band edges that are marked so", "program": "dft", "known_error": "In our tests on ten faces, ionisation energies were on average 0.4 eV off in HSE06 and 0.8 in r²SCAN, and up to 1.1 and 1.7 too low (MgO), and seven faces' affinities 0.3 and 0.4 eV off on average, and up to 0.9 and 1.2; the surface energy is untested."}, "notes": ["The band edges are the crystal's own, and leave out the face's states in the gap, which either side may hold.", "The cut leaves half of one plane on each side, and a face that ends in a whole plane can have very different values.", "The slab's two sides differ, so its energy and stress are their means, and any pair of numbers is in the order of the terminations.", "The slab is bare and stoichiometric. A learned potential (PET-OMat) chose its cut and starting positions, from which r²SCAN relaxed it, with its middle held. A reconstruction may have been missed.", "The remaining notes are on the crystal's structure and ground state.", "r²SCAN puts Cu's and Ag's filled d levels too high, so such a compound's gap is typically 0.6 to 1.1 eV too narrow, and can close."], "caution": "Some of these results are doubtful; see the notes after them.", "structure": {"cell": {"a": 7.674, "b": 7.729, "c": 6.656, "beta": 124.82}, "sites": [["Cu", "4b", 0, 0.235, 0], ["Zn", "2a", 0.4854, 0, 0.4802], ["Si", "2a", 0.9984, 0, 0.4817], ["Se", "2a", 0.6321, 0, 0.2303], ["Se", "4b", 0.1197, 0.2372, 0.736], ["S", "2a", 0.1079, 0, 0.2447]], "relaxed_in": "r²SCAN", "starting_structure": "a calculated one from the Open Quantum Materials Database", "slab": {"atoms": 80, "thickness_A": 24.4, "surface_cell": {"a": 6.69, "b": 10.15, "gamma": 77.6}}}, "values": {"mean_surface_energy_J_per_m2": 0.57, "ionisation_energy_eV": [5.1, 5.53], "electron_affinity_eV": [4.09, 4.52], "ionisation_energy_hse06_eV": [5.67, 6.13], "electron_affinity_hse06_eV": [3.89, 4.35], "empty_surface_states_below_conduction_bottom_eV": 0.47, "mean_tensile_surface_stress_averaged_over_directions_N_per_m": 0.0, "outer_atoms_move_out_from_slab_middle_A": [{"Se": 0.22}, {"Se": 0.06}]}, "ground_state": {"method": "r²SCAN", "program": "dft", "energy_above_hull_meV_per_atom": 10, "magnetic_order": "none"}, "notes_on_the_results": {"notes": ["Relaxing forms new Zn–Se bonds of 2.44 Å in place of severed ones.", "It moves Zn atoms by up to 2.9 Å, so the values are of a face that has rearranged, and may no longer end as it was cut.", "The cut breaks 6.0 Cu–Se (2.41 Å), 4.5 Zn–Se (2.47 to 2.48 Å) and 1.5 Si–Se (2.31 Å) bonds per nm², for the two new faces together.", "Another cut of this face gives 0.5 J/m², as the mean of its two sides."]}, "run_times": {"this_property": ["The learned potential PET-OMat, first guess at the structure, which DFT may not use (8 atoms): 20 s on 4 vCPUs (AMD EPYC).", "The learned potential PET-OMat, screening and relaxations of candidate slabs, 3 runs (at most 128 atoms): from 39 s (1 face) to 2.8 min (14 faces) on 16 vCPUs, summing to 4.6 min.", "r²SCAN single point, 22 runs: from 18 s (32 atoms, 16 k-points, cell with vacuum) to 8.7 min (80 atoms, 54 k-points, cell with vacuum) on 16 vCPUs (AMD EPYC), summing to 48 min.", "r²SCAN single point, 10 runs: from 16 s (8 atoms, 60 k-points) to 71 s (32 atoms, 16 k-points, cell with vacuum) on 4 vCPUs, summing to 6.4 min.", "r²SCAN relaxation in a fixed cell, 10 runs (cell with vacuum): from 20 s (32 atoms, 9 k-points, 5 steps) to 5.3 min (80 atoms, 12 k-points, 7 steps) on 16 vCPUs, summing to 16 min.", "r²SCAN single point with band energies, 3 runs: from 5 s (8 atoms, 45 k-points, bands at 1 k-point) to 2.4 min (32 atoms, 16 k-points, bands at 38 k-points, cell with vacuum) on 4 vCPUs (AMD EPYC), summing to 2.8 min.", "r²SCAN single point with band energies, 4 runs (cell with vacuum): from 1.7 min (40 atoms, 12 k-points, bands at 29 k-points) to 4.4 min (80 atoms, 15 k-points, bands at 17 k-points) on 16 vCPUs (AMD EPYC), summing to 13 min.", "HSE06 single point with band energies (8 atoms, 100 k-points, bands at 4 k-points): 24 s on 16 vCPUs (AMD EPYC 9R45).", "HSE06 single point, 5 runs (cell with vacuum): from 5.5 min (24 atoms, 6 k-points) to 74 min (48 atoms, 6 k-points) on 16 vCPUs (AMD EPYC), summing to 3.3 h.", "Together these used 75 vCPU-hours.", "These runs were for 5 cuts of its faces together."]}}